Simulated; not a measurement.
{"formula": "Ce2Ge3O9", "space_group": "P-1", "property": "band gap and magnetic moments under pressure", "method": {"name": "r²SCAN+U (U = 1 eV on Ce), from cells of slightly less and more volume with the shape and atoms relaxed, at 0 K", "program": "dft", "known_error": "In our tests of r²SCAN on nine mostly stiff crystals without moments, the gap's dE/d ln V was on average 1.0 eV from the measured one and its dE/dP 7 meV per GPa, though a soft crystal's error per GPa can be many times that, and those tests say nothing of a magnet's slopes."}, "notes": ["The remaining notes are on the crystal's structure and ground state.", "In our tests on UO₂, CeO₂ and CeF₃, the gap in r²SCAN+U was about 1 to 3 eV too narrow (against the measured gaps in Chen and Kaltsoyannis, J. Phys. Chem. C 126, 11426, 2022; Lukens et al., Chemical Science, 2023; and Itoh et al., Journal of Luminescence, 2009).", "r²SCAN+U can choose the wrong magnetic order, or give one to a crystal that really has none."], "caution": "The crystal's structure or ground state is in some doubt; see the notes after the results.", "structure": {"cell": {"a": 5.719, "b": 7.712, "c": 8.765, "alpha": 107.81, "beta": 108.37, "gamma": 91.3}, "sites": [["Ce", "2i", 0.1336, 0.1984, 0.2173], ["Ce", "2i", 0.1869, 0.8156, 0.4147], ["Ge", "2i", 0.2384, 0.5141, 0.0028], ["Ge", "2i", 0.3366, 0.4878, 0.66], ["Ge", "2i", 0.4284, 0.0746, 0.8539], ["O", "2i", 0.0092, 0.6752, 0.0458], ["O", "2i", 0.1232, 0.0127, 0.6966], ["O", "2i", 0.1325, 0.5197, 0.7795], ["O", "2i", 0.1722, 0.291, 0.4999], ["O", "2i", 0.2906, 0.9923, 0.9982], ["O", "2i", 0.3533, 0.5371, 0.2338], ["O", "2i", 0.4031, 0.683, 0.6183], ["O", "2i", 0.4179, 0.9688, 0.3035], ["O", "2i", 0.4672, 0.3273, 0.954]], "relaxed_in": "r²SCAN+U (U = 1 eV on Ce)", "starting_structure": "a calculated one from the Materials Project"}, "values": {"gap_slope_with_pressure_meV_per_GPa": -9.3, "gap_slope_with_log_volume_eV": 1.34, "least_direct_gap_slope_with_log_volume_eV": 1.39, "log_moment_slope_with_log_volume": 0.06, "hydrostatic_bulk_modulus_GPa": 144}, "ground_state": {"method": "r²SCAN+U", "program": "dft", "energy_above_hull_meV_per_atom": 0, "band_gap_eV": 1.27, "magnetic_order": "ferromagnetic", "kind_of_order_is_decided_in_this_method": false}, "notes_on_the_results": {"notes": ["With 2% less and more volume (steps of 0.02 in ln V), and the shape and atoms relaxed, in the same magnetic order, the pressure changes by +2.99 and −2.77 GPa, which is a bulk modulus of 144 GPa. Each 1% of volume changes a by 0.26%, b by 0.48% and c by 0.22%, and the angles too.", "The r²SCAN+U gap changes by −29 meV when squeezed and by +25 meV when stretched, so dE/d ln V is 1.34 eV and dE/dP is −9.3 meV per GPa.", "The least direct gap changes by −28 meV when squeezed and by +28 meV when stretched, so its dE/d ln V is 1.39 eV and its dE/dP is −9.7 meV per GPa.", "The integral of the spin density's size, which is 0.15 μB per atom, changes by −0.12% when squeezed and by +0.14% when stretched, so d ln m/d ln V is 0.06. The net moment doesn't change.", "The remaining notes are on the crystal's structure and ground state.", "The magnetic order is undecided, since the lowest states are too close to rank with confidence."]}, "run_times": {"this_property": ["r²SCAN+U relaxation in a fixed cell, 11 runs (28 atoms, 120 k-points, spin-polarised): from 5.4 min (5 steps) to 36 min (9 steps) on 16 vCPUs, summing to 4.0 h.", "r²SCAN+U single point with band energies, 3 runs (28 atoms, 120 k-points, spin-polarised): from 1.8 min to 5.2 min (both of those: bands at 77 k-points) on 16 vCPUs, summing to 9.4 min.", "Together these used 67 vCPU-hours."]}}